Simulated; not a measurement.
{"formula": "AgCu2TaSe4", "space_group": "P-42m", "property": "Seebeck coefficient against doping and temperature", "of": {"carriers": "electrons"}, "method": {"name": "Boltzmann equation at a constant relaxation time, on r²SCAN's bands with spin–orbit coupling and without rVV10", "program": "The DFT code and BoltzTraP2 26.3.1", "known_error": "In our only tests with gaps over 1 eV in r²SCAN, on three oxides and TiCoSb, whose gaps reach 2.2 eV, it fell short of all 14 measured coefficients, typically by a third."}, "notes": ["BoltzTraP2 interpolated the bands from 142 k-points that symmetry leaves distinct, and misses further points near the edges by about 2 meV.", "Each mass is that of one parabolic band with as many electrons and the same conductivity or Seebeck coefficient.", "The values without an axis are for grains of all orientations side by side.", "While one sign of carrier conducts, the coefficient depends on how the relaxation time changes with energy, and not on its length. The second set of values has scattering in proportion to the density of states, which in doped crystals missed measurements by more, nearly always falling short, and sometimes had the wrong sign.", "Doping only moves the Fermi level in the static crystal's bands, which is crude at 10²¹ per cm³. Phonon drag and polarons are left out, and whether the crystal can be so doped or so heated isn't calculated.", "The remaining notes are on the crystal's structure and ground state.", "r²SCAN+rVV10 puts Cu's and Ag's filled d levels too high, so such a compound's gap is typically 0.6 to 1.1 eV too narrow, and can close."], "caution": "Some of these results are doubtful; see the notes after them.", "values": {"net_doping_per_cm3": [1e+18, 1e+19, 1e+20, 1e+21], "seebeck_coefficient_microvolt_per_K": {"300 K": [-533, -337, -166, -77], "600 K": [-665, -468, -279, -118], "900 K": [-725, -527, -332, -148]}, "seebeck_coefficient_with_scattering_by_density_of_states_microvolt_per_K": {"300 K": [-472, -275, -90, -28], "600 K": [-562, -364, -174, -50], "900 K": [-630, -432, -238, -77]}, "seebeck_coefficient_by_axis_microvolt_per_K": {"a": {"300 K": [-537, -340, -166, -76], "600 K": [-663, -466, -277, -117], "900 K": [-724, -526, -330, -147]}, "c": {"300 K": [-523, -328, -168, -79], "600 K": [-670, -473, -286, -121], "900 K": [-730, -532, -337, -151]}}, "conductivity_over_relaxation_time_1e18_per_ohm_m_s": {"300 K": [0.021, 0.21, 2.2, 19], "600 K": [0.02, 0.2, 2.0, 17], "900 K": [0.016, 0.16, 1.6, 14]}, "conductivity_over_relaxation_time_by_axis_1e18_per_ohm_m_s": {"a": {"300 K": [0.024, 0.24, 2.5, 21], "600 K": [0.022, 0.22, 2.2, 18], "900 K": [0.018, 0.18, 1.8, 15]}, "c": {"300 K": [0.017, 0.16, 1.6, 16], "600 K": [0.015, 0.15, 1.5, 14], "900 K": [0.013, 0.13, 1.3, 11]}}, "undoped_seebeck_coefficient_microvolt_per_K": {"900 K": 224}, "undoped_seebeck_coefficient_with_scattering_by_density_of_states_microvolt_per_K": {"900 K": 288}, "undoped_seebeck_coefficient_by_axis_microvolt_per_K": {"a": {"900 K": 72}, "c": {"900 K": 478}}, "undoped_conductivity_over_relaxation_time_1e18_per_ohm_m_s": {"900 K": 0.00028}, "undoped_conductivity_over_relaxation_time_by_axis_1e18_per_ohm_m_s": {"a": {"900 K": 0.00026}, "c": {"900 K": 0.00031}}, "undoped_carriers_of_each_sign_per_cm3": {"900 K": 6700000000000000.0}, "fermi_level_above_the_conduction_band_bottom_eV": {"300 K": [-0.09, -0.03, 0.05, 0.19], "600 K": [-0.25, -0.13, -0.01, 0.16], "900 K": [-0.45, -0.27, -0.09, 0.13]}, "conductivity_mass_in_electron_masses": {"300 K": [1.3, 1.3, 1.3, 1.5], "600 K": [1.4, 1.4, 1.4, 1.7], "900 K": [1.7, 1.7, 1.7, 2.0]}, "seebeck_mass_in_electron_masses": {"300 K": [1.4, 1.4, 1.5, 2.7], "600 K": [1.9, 1.9, 2.0, 2.2], "900 K": [2.0, 2.0, 2.0, 2.0]}, "highest_power_factor_over_relaxation_time_1e10_W_per_m_K2_s": {"300 K": 13, "600 K": 25, "900 K": 31}, "doping_at_that_power_factor_per_cm3": {"300 K": 7e+20, "600 K": 6e+20, "900 K": 7e+20}, "seebeck_coefficient_at_that_power_factor_microvolt_per_K": {"300 K": -97, "600 K": -150, "900 K": -175}, "with_a_coefficient_of_at_least_100_microvolt_per_K": {"highest_power_factor_over_relaxation_time_1e10_W_per_m_K2_s": {"300 K": 13}, "doping_at_that_power_factor_per_cm3": {"300 K": 6e+20}, "seebeck_coefficient_at_that_power_factor_microvolt_per_K": {"300 K": -101}}, "gap_of_these_bands_eV": 1.66}, "structure": {"cell": {"a": 5.651, "c": 6.056}, "sites": [["Ag", "1a", 0, 0, 0], ["Cu", "2f", 0.5, 0, 0.5], ["Ta", "1c", 0, 0, 0.5], ["Se", "4n", 0.2555, 0.2555, 0.2748]], "relaxed_in": "r²SCAN+rVV10", "starting_structure": "a calculated one, made by putting other elements into a structure from the Materials Project or the Crystallography Open Database and relaxing it with the learned potential PET-OMat"}, "ground_state": {"method": "r²SCAN+rVV10", "program": "dft", "energy_above_hull_meV_per_atom": 0, "magnetic_order": "none"}, "notes_on_the_results": {"notes": ["The bands have a gap of 1.66 eV, against a gap of 1.70 eV without spin–orbit coupling.", "Within 0.3 eV of their bottom, the conduction bands have minima at Z (one valley) and at X (2 valleys, 0.12 eV higher). Valleys with a barrier of under 15 meV between them count as one.", "The undoped values hang on the gap, and the coefficient above all on the assumption that electrons and holes have the same relaxation time. At 900 K they hold only for a perfect crystal, since a real one's defects can outnumber so few carriers. At 900 K the coefficient can be tens of μV/K off, since the sums count no state over 18 kT from the Fermi level. At 300 and 600 K the gap is too wide for the sums to give them.", "The highest power factor is sought among the dopings of 10¹⁷ to 10²¹ per cm³ that give the coefficient the carriers' own sign, and leave the Fermi level within 0.5 eV of the gap. At 300 K its coefficient is under 100 μV/K in size, so the carriers' own conduction of heat would leave a poor thermoelectric."]}, "run_times": {"this_property": ["r²SCAN single point, 2 runs (8 atoms): 6 s (48 k-points) and 15 s (192 k-points) on 4 vCPUs (AMD EPYC).", "r²SCAN single point with band energies, 2 runs (8 atoms, 48 k-points): 6 s (bands at 13 k-points) and 16 s (bands at 41 k-points) on 4 vCPUs (AMD EPYC).", "r²SCAN+SOC single point with band energies, 3 runs (8 atoms, 48 k-points): from 10 s (bands at 30 k-points) to 41 s (bands at 132 k-points) on 16 vCPUs (AMD EPYC), summing to 66 s.", "BoltzTraP2, band interpolation and Boltzmann transport (8 atoms, 20 bands, 142 irreducible k-points): 5 s on 4 vCPUs (AMD EPYC).", "BoltzTraP2, band interpolation and search for valleys (8 atoms, 20 bands, 142 irreducible k-points): 2 s on 4 vCPUs (AMD EPYC).", "Together these used 21 vCPU-minutes."]}}